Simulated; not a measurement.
{"formula": "GeAs4Se7", "space_group": "P-3m1", "property": "surface energy and band edges", "of": {"face": "(1 0 -1 2)", "termination": "Se, with AsSe at 0.61 Å beneath it as cut"}, "method": {"name": "r²SCAN+rVV10 on a slab, with HSE06 for the band edges that are marked so", "program": "dft", "known_error": "In our tests on ten faces, ionisation energies were on average 0.4 eV off in HSE06 and 0.8 in r²SCAN, and up to 1.1 and 1.7 too low (MgO), and seven faces' affinities 0.3 and 0.4 eV off on average, and up to 0.9 and 1.2; the surface energy is untested."}, "notes": ["Layers, chains or molecules can stay where the learned potential left them, with forces under the limit, so the outer atoms' moves are unsure.", "The cut isn't flat, but goes round some atoms.", "The cut breaks 9.2 As–Se (2.62 to 2.82 Å) and 2.3 Ge–Se (2.75 Å) bonds per nm², for the two new faces together.", "The slab is bare and stoichiometric. A learned potential (PET-OMat) chose its cut and starting positions, from which r²SCAN+rVV10 relaxed it, with its middle held. A reconstruction may have been missed."], "caution": "Some of these results are doubtful; see the notes after them.", "structure": {"cell": {"a": 3.799, "c": 21.958}, "sites": [["Ge", "1a", 0, 0, 0], ["As", "2d", "1/3", "2/3", 0.1562], ["As", "2d", "1/3", "2/3", 0.4207], ["Se", "1b", 0, 0, 0.5], ["Se", "2c", 0, 0, 0.2211], ["Se", "2d", "1/3", "2/3", 0.6451], ["Se", "2d", "1/3", "2/3", 0.9245]], "relaxed_in": "r²SCAN+rVV10", "starting_structure": "a calculated one from the Alexandria database", "slab": {"atoms": 72, "thickness_A": 18.9, "surface_cell": {"a": 3.8, "b": 22.92, "gamma": 90.0}}}, "values": {"surface_energy_J_per_m2": 0.34, "ionisation_energy_eV": 5.03, "electron_affinity_eV": 4.5, "ionisation_energy_hse06_eV": 5.1, "electron_affinity_hse06_eV": 4.37, "gap_at_face_eV": 0.53, "tensile_surface_stress_averaged_over_directions_N_per_m": 0.2, "outer_atoms_move_out_from_slab_middle_A": {"Se": -0.07}}, "ground_state": {"method": "r²SCAN+rVV10", "program": "dft", "energy_above_hull_meV_per_atom": 59, "magnetic_order": "none"}, "notes_on_the_results": {"notes": ["Relaxed in a learned potential, the crystal itself gains a little by distorting, which may have lowered this surface energy by up to 0.03 J/m².", "The surface stress isn't converged with thickness: a thinner slab gives -0.3 N/m.", "Another cut of this face, which the learned potential puts about as low or lower, wasn't calculated to the end or failed a check.", "The remaining notes are on the crystal's structure and ground state.", "At its size, the gap in r²SCAN+rVV10 is typically 20 to 40% too narrow, by our tests, and can be under half the real one."]}, "run_times": {"this_property": ["The learned potential PET-OMat, first guess at the structure, which DFT may not use (12 atoms): 9 s on 4 vCPUs (AMD EPYC).", "The learned potential PET-OMat, screening and relaxations of candidate slabs, 3 runs (at most 128 atoms): from 1.9 min (1 face) to 6.7 min (14 faces) on 16 vCPUs (AMD EPYC), summing to 11 min.", "r²SCAN+rVV10 single point, 11 runs: from 14 s (24 atoms, 64 k-points, cell with vacuum) to 4.5 min (144 atoms, 8 k-points, cell with vacuum) on 16 vCPUs, summing to 14 min.", "r²SCAN+rVV10 single point, 5 runs (12 atoms): from 9 s (25 k-points, cell with vacuum) to 34 s (192 k-points) on 4 vCPUs (AMD EPYC), summing to 1.7 min.", "r²SCAN+rVV10 relaxation in a fixed cell, 8 runs (cell with vacuum): from 12 s (12 atoms, 36 k-points, 4 steps) to 3.3 min (144 atoms, 3 k-points, 7 steps) on 16 vCPUs (AMD EPYC), summing to 9.6 min.", "r²SCAN+rVV10 single point with band energies, 4 runs (cell with vacuum): from 19 s (24 atoms, 64 k-points, bands at 16 k-points) to 11 min (144 atoms, 8 k-points, bands at 10 k-points) on 16 vCPUs (AMD EPYC), summing to 17 min.", "r²SCAN+rVV10 single point with band energies, 2 runs (12 atoms, bands at 1 k-point): 9 s (98 k-points) and 10 s (144 k-points) on 4 vCPUs (AMD EPYC).", "HSE06 single point with band energies (12 atoms, 98 k-points, bands at 5 k-points): 66 s on 16 vCPUs (AMD EPYC).", "HSE06 single point, 3 runs (cell with vacuum): from 25 s (12 atoms, 25 k-points) to 3.6 min (48 atoms, 5 k-points) on 16 vCPUs (AMD EPYC), summing to 7.2 min.", "Together these used 16 vCPU-hours.", "These runs were for 4 cuts of its faces together."]}}